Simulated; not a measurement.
{"fragment": "CH3I", "formula": "CH3I", "face": "RuAl(100)", "about": "Part of a network of reactions for the thermal atomic layer deposition of RuAl on itself. The slab was cut from the crystal at rev-vdW-DF2's lattice (a = 2.993 Å), and is 8.8 Å thick, with its lowest 57% of atoms held and Al outermost. In rev-vdW-DF2 it had the lowest surface energy of 8 endings of 5 low-index faces that aren't polar, each in its smallest cell, at chemical potentials midway between those of the film's equilibria with its two neighbouring solids. In rev-vdW-DF2's tests of this slab with Cl, CO and an adatom, a finer k-mesh than the energies' moved an energy of adsorption by up to 0.02 eV (0.9%), a wider cell (where the site was the same) by 0.02 eV (0.9%), and more held layers by 0.02 eV (1.2%), where the percentages are of those energies' mean size.", "method": "Plane-wave PAW DFT. rev-vdW-DF2 made the structures and vibrations, from starts that learned potentials proposed, and r²SCAN+rVV10, optB88-vdW and RPBE are single points on those structures. optB88-vdW is close kin to rev-vdW-DF2, so their agreement shows little, and RPBE has no dispersion, so it binds large fragments too weakly. A star marks what is adsorbed. Each fragment is alone in its cell on a clean face, where a film that grows is crowded and rough. Energies are electronic, with no zero-point energy unless they say so. The slab is Al48Ru36, with its lowest 48 atoms held, in a cell of 1.07 nm² by 27.5 Å, with a dipole correction. Its k-mesh is 2×2 shifted for structures and 3×3 for energies, which are extrapolated from a Gaussian smearing of 0.2 eV. Each energy had a search for lower electronic states. rev-vdW-DF2's also tested for a magnet, and the other methods have spin only where it found one. Free molecules and solids were relaxed in rev-vdW-DF2 too, in cells and meshes of their own, and each method has one cutoff for them and the slab. Atoms count as bonded within 1.22 times the sum of their covalent radii plus 0.1 Å, and hollows of different stacking aren't told apart. Wavenumbers are with the slab held still, so by the reduced mass the stretch of a bond to one of its atoms is too low, by up to about half where that atom is much the lighter.", "search": "The learned potential PET-MAD relaxed 40 starts, which were made by docking it at random sites. It then tried 16 changes to the lowest. Another learned potential relaxed 96 more starts. DFT relaxed 5 of the proposed structures.", "known_errors": ["Against 9 binding energies of H, O and small molecules on Ru, Rh and Ir, derived from measurements, the mean absolute error was 0.33 eV (29% of the mean size) in rev-vdW-DF2, 0.49 (43%) in r²SCAN+rVV10, 0.33 (29%) in optB88-vdW and 0.29 (25%) in RPBE. In rev-vdW-DF2, all of them were too strong. RPBE's error is mostly that of NH₃ and two alkanes, which it binds too weakly or not at all. In rev-vdW-DF2, 7 differences between them of over 0.2 eV (0.61 on average) were 25% off, and 100% had the right sign. So rev-vdW-DF2 missed our pass mark (0.2 eV and 25%, with differences under 50% off and 85% right in sign). Trends between faces are barely tested. No measured case had a halogen, a precursor or a large ligand, or was on Mo or a compound.", "A random 75 early fragments were searched again, about three times as hard and from another seed. In rev-vdW-DF2 that found a state over 0.1 eV lower (3% of a mean formation energy) in 6 of them, by at most 0.8 eV. The larger ones among them had had about 50 to 65 starts on PET-MAD, where later ones have 112."], "adsorption_energy_eV": {"reaction": "CH3I(g) → CH3I*", "rev-vdW-DF2": -0.49, "r²SCAN+rVV10": -0.5, "optB88-vdW": -0.53, "RPBE": -0.03, "range": "0.50 eV, 129% of their mean size (0.04 eV without RPBE)", "signs": "too near zero to tell"}, "formation_energy_eV": {"reaction": "CH4(g) + HI(g) → CH3I* + H2(g)", "rev-vdW-DF2": 0.17, "r²SCAN+rVV10": 0.23, "optB88-vdW": 0.1, "RPBE": 0.7, "range": "0.60 eV, 200% of their mean size (0.13 eV without RPBE)", "signs": "agree"}, "desorption": {"about": "Whole, by detailed balance with an ideal gas, assuming that every collision sticks with no barrier, on 15 sites a nm². It may react sooner. The adsorbate's atoms vibrate harmonically on a rigid slab, with imaginary modes and those under 50 cm⁻¹ raised to that, which understates the entropy of what is loosely bound.", "°C": [200, 300, 400], "rev-vdW-DF2_zero_point_change_on_adsorbing_eV": 0.0, "free_energy_of_adsorption_at_10_Pa_eV": {"rev-vdW-DF2": [0.58, 0.79, 0.99], "r²SCAN+rVV10": [0.56, 0.77, 0.98], "optB88-vdW": [0.54, 0.75, 0.95]}, "log10_rate_constant_per_s": {"rev-vdW-DF2": [10.0, 10.7, 11.2], "r²SCAN+rVV10": [9.8, 10.6, 11.1], "optB88-vdW": [9.6, 10.4, 10.9], "range": [0.4, 0.3, 0.3]}, "unbound_at_this_structure_or_too_weakly_bound_for_a_rate_in": ["RPBE"]}, "in_rev-vdW-DF2": {"bonded": "I to 1 Al", "bonds_to_the_slab_Å": {"I5–Al(s)": [2.93]}, "own_bonds_Å": {"C1–H2": 1.09, "C1–H3": 1.09, "C1–H4": 1.09, "C1–I5": 2.19}, "bader_charge_e": -0.15, "bader_charges_e": {"C1": -0.17, "H2": 0.04, "H3": 0.05, "H4": 0.04, "I5": -0.12}, "work_function_eV": {"clean": 3.36, "with_it": 3.02}, "largest_move_of_a_slab_atom_Å": 0.06, "wavenumbers_cm-1": "13 32 49 55 59 92 433 828 842 1192 1399 1402 2970 3087 3099", "poses_and_their_eV_above_it_on_the_structures_mesh": [["I to 1 Al", 0.0], ["no bond to the slab", 0.01]], "structure_Å": "C1 0.00 0.00 3.63; H2 -0.51 0.89 3.24; H3 0.04 -0.01 4.72; H4 0.98 -0.15 3.17; I5 -1.21 -1.71 2.98; Al(s) -1.08 -1.52 0.06"}, "run_times": ["a search for a fragment's poses with the learned potential PET-MAD (89 atoms): 182 s on 16 vCPUs (AMD EPYC).", "relaxations with a learned potential, and not DFT (89 atoms): 4 s on one shared H100.", "rev-vdW-DF2 relaxation of a slab, 6 runs (84 to 89 atoms): 28 to 248 s each on 16 vCPUs (AMD EPYC).", "rev-vdW-DF2 single point on a slab, with a search for lower electronic states, 3 runs (84 to 89 atoms): 16 to 345 s each on 16 vCPUs (AMD EPYC).", "r²SCAN+rVV10 single point on a slab, with a search for lower electronic states, 2 runs (84 to 89 atoms): 105 to 161 s each on 16 vCPUs (AMD EPYC).", "optB88-vdW single point on a slab, with a search for lower electronic states, 2 runs (84 to 89 atoms): 30 to 46 s each on 16 vCPUs (AMD EPYC).", "RPBE single point on a slab, with a search for lower electronic states, 2 runs (84 to 89 atoms): 25 to 54 s each on 16 vCPUs (AMD EPYC).", "rev-vdW-DF2 force constants of an adsorbate by finite differences in the DFT code (89 atoms): 491 s on 16 vCPUs (AMD EPYC)."]}